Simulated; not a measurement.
{"formula": "Ba2TiO4", "space_group": "P2_1/c", "property": "point defect", "of": {"defect": "Sm on Ba's site", "site": ["Ba", "4e", 0.0251, -0.0011, 0.3007]}, "method": {"name": "HSE06 supercell at one k-point, with the atoms relaxed from where r²SCAN left them after a search in PBEsol, and corrected for its size, with r²SCAN's changes of energy in a larger supercell of 112 atoms, with the 4f electrons of Sm held in the core, as many as Sm³⁺ has", "program": "VASP 6.6.1, with our DFT code for the band gap and the permittivities, and pydefect 0.10.1 for the correction", "known_error": "This sort of defect wasn't checked systematically, but donors' levels deeper than 0.1 eV were 0.3 eV from measured ones on average, and anion vacancies' 0.5 eV; any level at which the 4f shell of Sm gains or loses an electron is missing, and so is any charge that needs one; those tests had no larger supercell and no relaxation in the hybrid."}, "notes": ["Only the nearest neighbours are listed, so longer bonds may be left out. An element's sites are numbered in the order in which the structure lists them.", "In such a compound of Ti, HSE06's gap may be too wide as well as too narrow, and the levels' depths err with it.", "The remaining notes are on the crystal's structure and ground state.", "In a wide-gap oxide of Ti, V, Nb, Ta, Mo or W, the gap in r²SCAN is typically 0 to 15% below the measured edge of absorption, by our tests."], "caution": "Some of these results are doubtful; see the notes after them.", "structure": {"cell": {"a": 6.148, "b": 7.682, "c": 11.873, "beta": 117.45}, "sites": [["Ba", "4e", 0.0251, -0.0011, 0.3007], ["Ba", "4e", 0.3069, 0.1594, 0.0743], ["Ti", "4e", 0.3434, 0.72, 0.0828], ["O", "4e", 0.1424, 0.6755, 0.6375], ["O", "4e", 0.2591, 0.6813, 0.4281], ["O", "4e", 0.2791, 0.0091, 0.5655], ["O", "4e", 0.3336, 0.2397, 0.8116]], "relaxed_in": "r²SCAN", "starting_structure": "a measured one from the Crystallography Open Database"}, "values": {"host_band_gap_eV": 5.76, "stable_charges": null, "transition_levels": [{"charges": "+1/0", "above_valence_band_eV": 5.0, "below_conduction_band_eV": 0.77}, {"charges": "0/-2", "above_valence_band_eV": null, "below_conduction_band_eV": null}], "capture_of_a_carrier": {"charge_before": 0, "captures": "hole", "zero_phonon_line_eV": 5.0, "relaxation_energy_eV": 1.46, "mean_phonon_energy_meV": 51, "huang_rhys_factor": 28.6, "classical_barrier_to_nonradiative_capture_eV": 2.14, "emission_peak_if_radiative_eV": 3.54, "emission_width_at_300_K_eV": 0.74}}, "ground_state": {"method": "r²SCAN", "program": "our DFT code", "energy_above_hull_meV_per_atom": 0, "magnetic_order": "none"}, "notes_on_the_results": {"notes": ["Charges from +1 to −3 were calculated, in a supercell of 56 atoms whose images lie 9.8 Å apart. There, at one mean-value k-point, away from Γ, VASP relaxed 87 defect structures with PBEsol, and then, with r²SCAN, the best at each charge that the defect held. A relaxation stops, often at its first step in the second functional, once it is predicted to gain under 4 meV more in the first or 8 meV in the second, and that gain is counted. One that runs out of steps may have up to 50 meV left. The size correction (after Kumagai and Oba) uses a static permittivity of 13.0 to 16.5 by axis. Each of two sites of Ba had its own search through the charges. The numbers here are for the site Ba1, on which the defect costs least in r²SCAN, to within 0.05 eV, at a charge of 0.", "VASP then relaxed the perfect cell and six of the defect's structures in HSE06, on the same lattice. The perfect cell's atoms moved by up to 0.03 Å, which gained 0.06 eV, and the defect's structures were given the same moves beforehand. The valence-band top is the perfect cell's highest level, moved by r²SCAN's step from its k-point to the true top. The gap of 5.76 eV is HSE06's by our DFT code on r²SCAN's structure, plus the 0.03 eV by which relaxing widened it at the cell's k-point.", "The study in r²SCAN has these doubts. The closed shell at a charge of −1 came out unstable beside a stable open one, from whose structure it wasn't started. So a lower form or spin of it may have been missed, and its energy and levels aren't settled. By this method an electron also traps itself in the perfect crystal, by 0.67 eV, so no more than the rest of its depth binds it to the defect. The hybrid started only from its structures, so a level beside a charge of −1 isn't settled here either.", "With r²SCAN, VASP also relaxed the states that are stable or nearly so in a larger supercell, of 112 atoms whose images lie 13.1 Å apart, and corrected them likewise. That changed their energies by +0.04 eV at +1, +0.01 eV at 0, +0.06 eV at −1 and −0.02 eV at −2. HSE06 wasn't run in that cell, and its energies at those charges are given the same changes.", "As the Fermi level rises through the gap, the defect's charge seems to go from +1 to 0, then −2. (+1/0) lies 5.00 eV above the valence-band top and 0.77 eV below the conduction-band bottom. (0/−2) isn't settled, and came out 5.29 eV above the valence-band top and 0.47 eV below the conduction-band bottom. It takes more than one electron at once, but there the charge −1 lies 0.09 eV higher, so near that a negative U isn't shown.", "Counting from the valence-band top, the study from r²SCAN's energies, in HSE06's gap of 5.73 eV on r²SCAN's structure, has (+1/0) at 4.57 eV; (0/−2) unsettled at 5.41 eV. That study's energy at a charge of 0 isn't plain r²SCAN's, whose self-interaction tends to spread a carrier. The trapped electron's energy is taken from its orbital, as calculated in the same structure without that carrier. Not all of that study's levels are settled.", "At a charge of +1, it has 6 O at 2.34 to 2.45 Å, where Ba had 8 O at 2.71 to 2.97 Å (of which 2 O are now 3.31 to 3.86 Å away), and lies 0.3 Å off the site, and 4 O atoms have moved 0.6 to 0.8 Å off their sites. At a charge of 0, with one unpaired electron and 63% of the atoms' spin on one Ti, it has 6 O at 2.31 to 2.56 Å, where Ba had 8 O at 2.71 to 2.97 Å (of which 2 O are now 3.39 to 4.17 Å away), and lies 0.3 Å off the site, and one O atom has moved 1.2 Å away from the defect's site. At a charge of −2, with one unpaired electron and 56% of the atoms' spin on one Ti, it has 6 O at 2.28 to 2.55 Å, where Ba had 8 O at 2.71 to 2.97 Å (of which 2 O are now 3.23 to 4.34 Å away), and lies 0.3 Å off the site, and 2 O atoms have moved 1.3 to 1.5 Å off their sites.", "At a charge of −1 it can rearrange, but the best such structure that was found misses being stable by 0.09 eV where it comes nearest: it has 7 O at 2.27 to 2.61 Å, where Ba had 8 O at 2.71 to 2.97 Å (of which 1 O is now 4.17 Å away), and lies 0.4 Å off the site, and one O atom has moved 1.5 Å off its site.", "The defect's own relaxation in HSE06 gained 0.03 eV at +1, 0.04 eV at 0, 0.06 eV at −1, 0.07 eV at −2 and 0.07 eV at −3. With self-interaction taken out, the study in r²SCAN traps an electron 1.16 eV from the conduction-band bottom, at a charge of 0. Methods can differ by half an eV or more on such a carrier, even on one structure.", "At a charge of 0 the defect can capture a hole from the valence-band top, which frees 5.00 eV. The atoms then move, by 5.0 amu^½ Å in mass-weighted distance, and give 1.46 eV to phonons, so the emission peaks at 3.54 eV. Of that relaxation, 0.39 eV is the correction for the cell's size, mostly for the ions' polarisation beyond it. The motion and its forces are only those within the cell. By the forces that set off that motion, the phonons' mean energy is 51 meV, and so the Huang–Rhys factor is 29. That makes the band 0.64 eV wide at half its height in the cold, and 0.74 eV at 300 K. The two states' parabolas cross 2.1 eV up, which is the classical barrier to capture without light. Any error in HSE06's gap passes into these energies. Stiff modes rule the phonons' mean energy, so the Huang–Rhys factor is a lower bound. This isn't the light of a transition within Sm's own d or f shells, which wasn't calculated. In our one test, HSE06 put the emission of C in GaN 0.6 eV too low.", "At a charge of −3 at least one starting structure didn't settle, or rearranged the whole cell, and is left out. The 4f electrons of Sm are held in the core, so any band edge, level or trapping that they would bring is left out.", "The levels on the other site are only for information, and are from r²SCAN's energies in the first supercell, counted from HSE06's valence-band top. On Ba2 it costs 0.36 eV more in mid-gap, and has (+1/0) at 4.48 eV, though that isn't settled. On Ba2 the levels aren't settled, since at a charge of −3 the whole cell rearranged. Started from the same rearrangement, the perfect supercell gains nothing that matters in PBEsol, so the rearrangement is the defect's own, and reaches too far for this cell. So a lower state on another site may have been missed."]}, "run_times": {"this_property": ["Our DFT code, r²SCAN single point (28 atoms, 24 k-points): 14 s on 4 vCPUs (AMD EPYC).", "Our DFT code, HSE06 single point with band energies (28 atoms, 12 k-points, bands at 7 k-points): 4.8 min on 16 vCPUs (AMD EPYC).", "Our DFT code, r²SCAN single point with band energies (28 atoms, 40 k-points, bands at 4 k-points): 10 s on 16 vCPUs (AMD EPYC).", "Our DFT code, r²SCAN DFPT Γ-point phonons, permittivity and Born charges with their ground state (28 atoms, 24 k-points, further k-points of its own for the field's response): 1.8 min on 16 vCPUs (AMD EPYC).", "pydefect, finite-size charge corrections, 118 runs: 2 to 3 s each on 4 vCPUs, summing to 4.3 min.", "Its runs, timed or not, include those on the perfect crystal, and the semilocal search for the defect's structures."]}}